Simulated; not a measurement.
{"formula": "LaRh", "space_group": "Cmcm", "property": "relaxed structure and ground state", "method": {"name": "revPBE+D3", "program": "dft", "in_general": "The crystal is relaxed with density functional theory in a plane-wave PAW code, using revPBE+D3, with spin. That is revPBE, a GGA functional, with the D3(BJ) correction for dispersion forces. DFT starts from a learned potential's guess (PET-MAD or PET-OMat) where that lies near the starting structure, and from the starting structure too where the guess goes far. A few collinear magnetic orders are tried wherever a moment survives, and the relaxation keeps the starting symmetry unless such an order lowers it. All this is at 0 K, for perfectly ordered crystals, without zero-point energy, spin–orbit coupling or a Hubbard U."}, "values": {"volume_Å3_per_atom": 22.44, "density_g_per_cm3": 8.95, "formation_energy_eV_per_atom": -0.651, "band_gap_eV": 0.0, "magnetic_order": "none"}, "structure": {"cell": {"a": 3.916, "b": 11.029, "c": 4.157}, "sites": [["La", "4c", 0, 0.1405, 0.25], ["Rh", "4c", 0, 0.4092, 0.25]], "relaxed_in": "revPBE+D3", "starting_structure": "a calculated one from the Materials Project", "before_relaxation": {"space_group": "Cmcm", "cell": {"a": 3.965, "b": 11.485, "c": 4.148}, "sites": [["La", "4c", 0, 0.1386, 0.25], ["Rh", "4c", 0, 0.4116, 0.25]]}}, "notes_on_the_results": {"notes": ["Relaxed LaRh: space group Cmcm, 4 atoms in the primitive cell, 22.44 Å³ per atom, 8.95 g/cm³", "Neighbours: La has 7 Rh (4 at 2.91, 1 at 2.96 and 2 at 3.22 Å) and 8 La (2 at 3.73, 4 at 3.74 and 2 at 3.92 Å). Rh has 2 Rh at 2.89 Å and 7 La (4 at 2.91, 1 at 2.96 and 2 at 3.22 Å).", "Formation energy: −0.651 eV per atom, from double hcp La (space group P6_3/mmc) and fcc Rh (space group Fm-3m).", "Magnetism: no moments. No lower state came from starting with parallel spins.", "Band gap (revPBE+D3): none, so it is a metal. The density of states at the Fermi level, averaged over about 0.1 eV, is 0.44 per eV per atom."]}, "run_times": {"this_calculation": ["revPBE+D3 single point, 4 runs (4 atoms): from 4 s (120 k-points, spin-polarised) to 6 s (420 k-points, spin-polarised, light settings) on 4 vCPUs (AMD EPYC), summing to 19 s.", "revPBE+D3 relaxation (4 atoms, 400 k-points, 5 steps): 12 s on 4 vCPUs (AMD EPYC).", "revPBE+D3 relaxation (4 atoms, 2,352 k-points, 6 steps): 10 s on 16 vCPUs (AMD EPYC).", "revPBE+D3 single point with band energies (4 atoms, 480 k-points, bands at 375 k-points): 8 s on 4 vCPUs (AMD EPYC).", "s-dftd3, D3 dispersion energies at several volumes (4 atoms): 1 s on 4 vCPUs (AMD EPYC).", "Together these used 5.3 vCPU-minutes."]}}